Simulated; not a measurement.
{"material": "amorphous SiO₂/largely crystalline HfO₂ with an oxide layer of 75% Ti and 25% Pm", "family": "dipole layers between amorphous silica and largely crystalline hafnia", "design": {"dopant": "Ti", "codopant": "Pm", "share": 25}, "added_cations_1e14_per_cm2": {"Pm": 1.81, "Ti": 5.44}, "method": "Learned potentials made this structure. NEP89 quenched the two films, and PET-MAD relaxed them, and then, with every mass set to 25 u, melted the middle of the stack at 5000 K, held it at 3200 K for 4.5 ps, cooled it to 1400 K in 9 ps and then to 100 K, and relaxed it. r²SCAN in our DFT code at 500 eV (PAW, Γ point, dipole correction) then relaxed it for up to 12 steps, towards 0.12 eV/Å. Atoms tagged 0 stayed where the potentials put them, and those tagged 2 moved as one body. The undoped stacks' and crystalline oxides' values were calculated beforehand in our DFT code, with the same PAW files. A threshold shift is the vacuum step of a blank, which is the same stack with a layer of HfO₂, less this stack's. The learned potential is poor for open 4f shells, so it melted La in place of Pm, and only the DFT relaxation tells the two apart. There Pm is trivalent, with its 4f electrons held in the core, so their levels are left out of the gap.", "check_against_measurements": "This method missed its check: for six elements, differences between mean shifts were 0.32 V off, where 0.25 was allowed and predicting no change gives 0.44. That supports a large change's direction, and not its size. The other quantities are unchecked. No measured shift was compared for Pm. Measured with Ti alone, in other stacks: about +0.25 V for 1 nm of its oxide (Maeng et al., Applied Physics Letters 96, 082905, 2010).", "limits": "There is no silicon channel, gate metal or fixed charge, and the layer was put at the interface by hand. The potentials have no explicit long-range electrostatics. PET-MAD's energies favour large dipoles more than r²SCAN's do, so it probably exaggerates differences between layers. The slab's free faces can set its gap. The melt's height is fixed by an assumed volume for each oxide, which the added thickness mostly repeats.", "note": "This is one small glass. Its step scatters from glass to glass by 0.6 to 1.2 V, depending on the layer, so only the mean of many is a prediction. A state's shares are as our DFT code divides it among the atoms, and another division would give other shares.", "caution": "Some of these results are doubtful; see the notes after them.", "zero_of_the_shifts": "The blank only adds HfO₂ to HfO₂, which should shift nothing, yet its vacuum step lies 0.26 ± 0.05 V from that of the stack with no layer, for an unknown cause. So the zero of these shifts is unsure by about that much, and those from the blank were mostly more negative than the measured ones. This layer's mean shift is negative from the blank and positive from the stack with no layer, so the calculation doesn't show which way it moves a threshold.", "threshold_shift_of_all_cells_V": {"mean": -0.133, "standard_error": 0.073, "cells": 127, "mean_from_the_stack_with_no_layer": 0.135}, "r2SCAN": {"vacuum_step_hafnia_less_silica_eV": -4.186, "slab_gap_eV": 0.79, "highest_filled_state_shares": {"O": 0.93, "Si": 0.05, "Hf": 0.0, "Pm": 0.02, "Ti": 0.0}, "lowest_empty_state_shares": {"O": 0.2, "Si": 0.0, "Hf": 0.05, "Pm": 0.0, "Ti": 0.75}, "threshold_shift_V": 3.131, "largest_force_left_eV_per_angstrom": 0.119, "dopants": {"Pm": {"effective_coordination_number": 5.57, "oxygen_bond_angstrom": 2.362, "share_of_its_oxygens_on_Si": 0.42, "share_of_its_oxygens_on_Hf": 0.58}, "Ti": {"effective_coordination_number": 3.96, "oxygen_bond_angstrom": 1.858, "share_of_its_oxygens_on_Si": 0.21, "share_of_its_oxygens_on_Hf": 0.71}}, "Si_O_Si_bridges": 43, "oxygens_on_one_Si": 12, "O_O_bonds": 0}, "structure_from_the_learned_potentials": {"cell_angstrom": [10.5, 10.5, 29.0], "elements": "O Si O O O Si Si Si Si O O Si O O Si O O Si O O O Si O O O O O Si Si Si O O O O O Si O Si O Si O O O Si Si O O O Si Si O O Si O Si O O O O O O Si O O Si O O O O O O Si Hf O O Hf O Hf O Hf O O Hf O Hf O O O O O Hf Hf Hf O O Hf O O O Hf O Hf O Hf O O O O Hf Hf Hf Hf O Hf O O O Hf O O O O O Hf O Hf O O O O Hf O O O O Hf O O O O O Hf O O O O Pm O O O Ti O O O O Ti O O Ti Ti O O Pm O O Ti Ti", "tags": "00010110100001111010110111100011010001011100000110011110100001100101011122221121112222111111222122112222111122111222211221212211111221112122221111111111111111111111111", "positions_angstrom": [[9.705, 2.914, 5.227], [5.353, 4.503, 6.638], [2.316, 9.972, 5.752], [6.492, 2.943, 9.887], [0.91, 6.389, 7.567], [8.637, 2.993, 12.897], [6.944, 10.162, 10.571], [0.956, 6.766, 5.968], [1.815, 7.127, 12.714], [6.154, 0.969, 7.833], [7.594, 1.298, 5.665], [10.492, 2.656, 8.377], [0.578, 3.699, 7.282], [9.658, 8.585, 9.263], [4.99, 3.415, 9.477], [1.556, 7.546, 9.663], [1.17, 9.846, 10.476], [9.18, 1.547, 6.004], [8.192, 0.618, 10.326], [6.654, 5.392, 6.258], [1.906, 3.356, 11.693], [2.574, 5.188, 15.136], [1.204, 1.643, 8.755], [9.278, 9.26, 12.312], [8.324, 7.107, 13.431], [5.382, 10.49, 10.206], [7.418, 3.253, 18.102], [7.882, 5.614, 7.264], [3.874, 9.891, 6.288], [2.011, 6.292, 8.753], [8.593, 1.324, 12.951], [8.065, 3.725, 11.553], [5.508, 2.968, 6.121], [2.662, 6.001, 11.908], [10.183, 0.298, 5.654], [0.75, 9.684, 6.217], [4.953, 0.424, 5.586], [8.288, 7.798, 9.374], [9.308, 1.839, 7.602], [2.715, 4.595, 11.055], [10.226, 3.274, 12.802], [4.252, 4.182, 10.717], [0.666, 5.363, 5.145], [6.073, 1.426, 6.268], [3.725, 6.947, 6.45], [9.153, 5.271, 6.419], [5.13, 4.514, 8.259], [2.05, 4.938, 9.59], [1.277, 2.93, 13.243], [10.303, 4.247, 5.96], [4.221, 5.457, 5.993], [9.561, 3.213, 9.64], [0.745, 8.908, 9.274], [6.798, 9.941, 12.213], [7.958, 3.62, 9.878], [3.804, 10.355, 7.852], [8.008, 9.767, 14.586], [2.442, 7.147, 5.514], [4.506, 8.368, 6.213], [0.769, 9.697, 7.85], [0.193, 8.203, 5.751], [9.218, 7.588, 12.151], [8.53, 6.958, 10.796], [7.91, 7.113, 7.914], [4.909, 0.551, 8.802], [2.48, 8.619, 12.837], [7.689, 4.542, 8.485], [4.235, 2.041, 9.118], [3.37, 6.848, 8.047], [1.546, 1.256, 12.92], [0.262, 7.129, 12.233], [8.149, 10.25, 13.035], [0.907, 6.535, 23.416], [0.899, 2.533, 21.848], [0.907, 5.058, 22.032], [4.405, 1.281, 23.429], [8.432, 0.6, 19.051], [1.156, 7.873, 15.907], [2.657, 5.384, 23.849], [7.824, 7.64, 19.68], [6.171, 7.999, 16.057], [7.934, 3.49, 14.269], [6.154, 3.944, 22.322], [6.157, 0.133, 23.855], [0.903, 1.278, 23.428], [7.903, 10.312, 22.034], [4.281, 9.04, 18.283], [2.6, 3.691, 20.157], [2.579, 8.924, 20.172], [1.998, 1.201, 17.004], [4.431, 2.336, 19.728], [2.601, 10.291, 18.412], [7.906, 6.534, 23.419], [4.402, 7.782, 21.841], [0.905, 10.313, 22.027], [1.074, 2.289, 19.815], [2.654, 2.575, 23.803], [7.9, 2.534, 21.843], [6.08, 6.446, 19.798], [4.405, 7.625, 19.667], [6.158, 7.824, 23.796], [7.904, 1.283, 23.427], [4.406, 10.309, 22.04], [2.655, 3.943, 22.327], [9.697, 8.55, 20.108], [0.559, 0.465, 19.152], [2.794, 1.134, 19.945], [4.288, 1.092, 17.892], [6.155, 9.196, 22.324], [9.654, 9.199, 22.313], [8.012, 7.904, 15.186], [3.883, 2.039, 16.131], [1.87, 5.906, 16.559], [4.406, 6.529, 23.424], [2.649, 7.827, 23.794], [9.648, 2.579, 23.805], [7.901, 7.784, 21.834], [1.021, 7.579, 19.699], [9.622, 3.384, 19.989], [9.656, 5.389, 23.846], [4.404, 5.058, 22.033], [6.027, 1.152, 19.811], [9.656, 7.83, 23.784], [2.603, 4.863, 18.207], [4.402, 2.53, 21.844], [2.654, 9.195, 22.319], [2.737, 6.404, 19.639], [1.001, 3.39, 18.108], [8.178, 8.737, 18.0], [4.472, 6.284, 17.83], [6.154, 4.95, 18.427], [9.656, 0.135, 23.844], [6.155, 5.383, 23.847], [6.248, 8.906, 20.094], [3.036, 3.879, 16.244], [7.681, 2.268, 19.802], [2.65, 0.132, 23.848], [6.142, 3.726, 20.24], [7.905, 5.062, 22.031], [0.907, 7.784, 21.83], [6.152, 2.575, 23.798], [9.653, 3.946, 22.328], [3.555, 0.701, 14.72], [0.397, 5.82, 18.831], [9.428, 3.631, 16.748], [1.048, 8.717, 17.945], [6.269, 10.222, 17.861], [0.72, 2.402, 14.909], [8.244, 5.761, 18.755], [4.417, 3.786, 18.337], [7.378, 3.462, 16.02], [6.689, 5.049, 16.429], [9.761, 0.575, 16.769], [1.056, 9.598, 14.898], [5.927, 2.285, 16.002], [0.358, 2.105, 16.529], [4.071, 5.893, 14.993], [2.156, 4.127, 13.972], [9.667, 10.038, 18.231], [9.618, 4.544, 18.371], [7.068, 8.77, 9.721], [9.711, 7.52, 16.032], [0.019, 1.096, 10.838], [1.693, 6.584, 14.301], [3.187, 8.361, 16.026], [4.517, 7.211, 16.154], [2.27, 10.251, 13.766]]}, "structure_after_r2SCAN": {"cell_angstrom": [10.5, 10.5, 29.0], "elements": "O Si O O O Si Si Si Si O O Si O O Si O O Si O O O Si O O O O O Si Si Si O O O O O Si O Si O Si O O O Si Si O O O Si Si O O Si O Si O O O O O O Si O O Si O O O O O O Si Hf O O Hf O Hf O Hf O O Hf O Hf O O O O O Hf Hf Hf O O Hf O O O Hf O Hf O Hf O O O O Hf Hf Hf Hf O Hf O O O Hf O O O O O Hf O Hf O O O O Hf O O O O Hf O O O O O Hf O O O O Pm O O O Ti O O O O Ti O O Ti Ti O O Pm O O Ti Ti", "tags": "00010110100001111010110111100011010001011100000110011110100001100101011122221121112222111111222122112222111122111222211221212211111221112122221111111111111111111111111", "positions_angstrom": [[9.705, 2.914, 5.227], [5.353, 4.503, 6.638], [2.316, 9.972, 5.752], [6.519, 2.91, 9.867], [0.91, 6.389, 7.567], [8.719, 2.891, 12.828], [6.997, 10.163, 10.559], [0.956, 6.766, 5.968], [1.856, 6.994, 12.603], [6.154, 0.969, 7.833], [7.594, 1.298, 5.665], [10.492, 2.656, 8.377], [0.578, 3.699, 7.282], [9.674, 8.562, 9.268], [5.025, 3.388, 9.443], [1.548, 7.518, 9.692], [1.163, 9.819, 10.499], [9.18, 1.547, 6.004], [8.268, 0.6, 10.344], [6.654, 5.392, 6.258], [1.932, 3.256, 11.576], [2.698, 5.0, 15.05], [1.204, 1.643, 8.755], [9.302, 9.141, 12.288], [8.319, 6.992, 13.377], [5.444, 10.506, 10.19], [7.405, 2.776, 17.94], [7.882, 5.614, 7.264], [3.874, 9.891, 6.288], [2.011, 6.292, 8.753], [8.736, 1.224, 12.953], [8.108, 3.648, 11.538], [5.508, 2.968, 6.121], [2.694, 5.866, 11.839], [10.183, 0.298, 5.654], [0.75, 9.684, 6.217], [4.953, 0.424, 5.586], [8.308, 7.774, 9.361], [9.308, 1.839, 7.602], [2.75, 4.498, 10.947], [10.302, 3.214, 12.805], [4.299, 4.129, 10.704], [0.666, 5.363, 5.145], [6.073, 1.426, 6.268], [3.725, 6.947, 6.45], [9.153, 5.271, 6.419], [5.13, 4.514, 8.259], [2.07, 4.892, 9.521], [1.36, 2.814, 13.107], [10.303, 4.247, 5.96], [4.221, 5.457, 5.993], [9.58, 3.203, 9.644], [0.755, 8.898, 9.271], [6.835, 9.955, 12.208], [7.976, 3.602, 9.846], [3.804, 10.355, 7.852], [8.042, 9.636, 14.546], [2.442, 7.147, 5.514], [4.506, 8.368, 6.213], [0.769, 9.697, 7.85], [0.193, 8.203, 5.751], [9.236, 7.486, 12.103], [8.574, 6.869, 10.744], [7.91, 7.113, 7.914], [4.909, 0.551, 8.802], [2.58, 8.45, 12.688], [7.689, 4.542, 8.485], [4.227, 2.03, 9.125], [3.37, 6.848, 8.047], [1.541, 1.152, 12.763], [0.276, 7.01, 12.254], [8.217, 10.168, 12.995], [1.003, 5.991, 23.287], [0.995, 1.989, 21.719], [1.003, 4.514, 21.903], [4.501, 0.737, 23.299], [8.481, 0.167, 18.844], [1.192, 7.68, 15.717], [2.752, 4.841, 23.719], [7.935, 7.169, 19.552], [6.143, 7.904, 16.032], [8.021, 3.388, 14.204], [6.25, 3.4, 22.193], [6.253, -0.411, 23.725], [0.999, 0.734, 23.298], [7.999, 9.768, 21.904], [4.455, 8.616, 18.256], [2.709, 3.186, 20.065], [2.662, 8.45, 20.029], [2.123, 0.83, 16.867], [4.512, 1.867, 19.55], [2.718, 9.792, 18.107], [8.001, 5.99, 23.289], [4.498, 7.238, 21.711], [1.001, 9.769, 21.897], [1.202, 1.801, 19.667], [2.75, 2.031, 23.673], [7.996, 1.99, 21.713], [6.185, 5.98, 19.7], [4.501, 7.146, 19.567], [6.253, 7.28, 23.667], [8.0, 0.739, 23.297], [4.502, 9.765, 21.91], [2.751, 3.399, 22.197], [9.781, 8.065, 20.023], [0.619, 0.029, 18.986], [2.91, 0.644, 19.69], [4.47, 0.667, 17.645], [6.251, 8.652, 22.195], [9.75, 8.655, 22.183], [8.006, 7.776, 15.109], [3.969, 1.73, 15.948], [1.949, 5.662, 16.457], [4.502, 5.985, 23.294], [2.745, 7.283, 23.664], [9.743, 2.035, 23.675], [7.997, 7.24, 21.704], [1.112, 7.153, 19.557], [9.723, 2.9, 19.871], [9.752, 4.845, 23.717], [4.5, 4.514, 21.904], [6.115, 0.696, 19.725], [9.751, 7.286, 23.654], [2.643, 4.485, 18.043], [4.498, 1.986, 21.714], [2.75, 8.651, 22.189], [2.826, 5.954, 19.525], [1.126, 2.953, 17.982], [8.226, 8.275, 17.881], [4.578, 5.943, 17.739], [6.204, 4.515, 18.308], [9.752, -0.409, 23.715], [6.251, 4.839, 23.717], [6.368, 8.43, 20.013], [3.193, 3.654, 16.115], [7.77, 1.822, 19.636], [2.746, -0.412, 23.718], [6.233, 3.25, 20.118], [8.0, 4.518, 21.902], [1.003, 7.24, 21.7], [6.248, 2.031, 23.668], [9.749, 3.402, 22.198], [3.593, 0.471, 14.499], [0.54, 5.365, 18.702], [9.512, 3.207, 16.697], [1.045, 8.314, 17.829], [6.374, 9.758, 17.916], [0.877, 2.19, 14.847], [8.372, 5.282, 18.711], [4.47, 3.387, 18.227], [7.428, 3.176, 15.893], [6.825, 4.779, 16.396], [9.89, 0.145, 16.605], [1.154, 9.395, 14.713], [5.938, 2.119, 15.745], [0.467, 1.729, 16.405], [4.149, 5.825, 14.987], [2.27, 3.957, 13.884], [9.765, 9.607, 18.025], [9.738, 4.102, 18.287], [7.11, 8.744, 9.773], [9.759, 7.434, 15.87], [0.06, 1.096, 10.743], [1.817, 6.429, 14.205], [3.141, 8.307, 16.22], [4.516, 7.101, 16.21], [2.287, 10.1, 13.512]]}, "notes_on_the_results": {"known_limit": "Where our DFT code holds a lanthanide's 4f shell in the core, it uses pslibrary's PAW files with an added f projector. That projector was set by agreement with VASP, so a repeat in VASP isn't wholly independent. "}, "run_times": ["melt and quench of 2 cells with the learned potential PET-MAD, 64 runs (167 atoms): 2,032 to 8,424 s each on 4 vCPUs (AMD EPYC, Intel Xeon).", "r²SCAN relaxation in our DFT code, 128 runs (167 atoms): 123 to 1,285 s each on 16 vCPUs (AMD EPYC, Intel Xeon).", "HSE06 single point in our DFT code, 4 runs (167 atoms): 502 to 1,219 s each on 16 vCPUs (AMD EPYC, Intel Xeon)."]}